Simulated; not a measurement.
{"formula": "La3Zn4Ge2", "space_group": "C2/m", "property": "orbital make-up of the electronic states", "method": {"name": "r²SCAN, with Löwdin's projections of the states", "program": "our DFT code", "known_error": "In our tests on 61 crystals, our DFT code and VASP agreed within 0.05 eV on a centre and 1 point on a share nine times in ten, but another choice of orbitals often changes a share by 10 to 60% of itself, and typically moves a centre by 0.1 eV, or by 0.3 for an early metal's d and 0.7 for a metal's p."}, "notes": ["Our DFT code projects the states on free atoms' orbitals, made orthogonal by Löwdin's method, and our own script averages over energy, so counts and shares are approximate.", "A shell's centre is the mean energy of the middle 80% of its filled states, over all its element's atoms, and its marks are the means around their 10% and 90% points. Its count includes its share of the bonds, so a formally empty shell has one too.", "In our tests against measurement (in arXiv:1505.05245 and arXiv:2007.11150), r²SCAN put the d states of Zn and Cd 1.6 to 3.2 eV too high.", "Energies are from the Fermi level, and states are counted down to −12 eV, or −17 for La 5d, Zn 3d, Ge 4s and Ge 4p. A shell may have gaps between its marks, so its centre is a mean and needn't be a level. Weight in a distant band can pull a mark far out, and the centre too.", "Densities of states are of both spins, and are converged to about 5%, except beside narrow peaks and in dips. Those at the Fermi level are averaged over about 0.1 eV, so beside a steep edge they take in its tail.", "The rest of the states lies in shells that aren't named, such as most elements' outer s, or in no orbital, as between the atoms. Most metals' empty p shells aren't projected on, so their neighbours' counts and shares take in part of that weight.", "The d shell of La is wide enough to take in part of the neighbours' states, so its weight in the filled states and at the Fermi level can be too high.", "The f shell of La is empty in the free atom, so its count is mixed in from other states, and its weight in the filled states and at the Fermi level depends much on the projection."], "values": {"filled_shells": {"La 5d": {"electrons_per_atom": 2.4, "centre_eV": -1.88, "lower_mark_eV": -6.4, "upper_mark_eV": -0.2}, "La 4f": {"electrons_per_atom": 0.2, "centre_eV": -1.42, "lower_mark_eV": -5.1, "upper_mark_eV": -0.2}, "Zn 3d": {"electrons_per_atom": 9.9, "centre_eV": -7.27, "lower_mark_eV": -7.6, "upper_mark_eV": -6.9}, "Ge 4s": {"electrons_per_atom": 1.5, "centre_eV": -8.35, "lower_mark_eV": -9.2, "upper_mark_eV": -4.4}, "Ge 4p": {"electrons_per_atom": 3.5, "centre_eV": -2.06, "lower_mark_eV": -4.9, "upper_mark_eV": -0.8}}, "states_at_the_fermi_level_per_eV_per_atom": 0.41, "mean_states_per_eV_per_atom_in_ranges_from_the_fermi_level": {"−1.5 to 0 eV": 0.66, "−0.3 to 0 eV": 0.66, "0 to 0.3 eV": 0.37, "0 to 1.5 eV": 0.43}, "shares_at_the_fermi_level_percent": {"La 5d": 63, "Ge 4p": 6, "La 4f": 5, "Zn 3d": 1, "the rest": 25}, "states_at_the_fermi_level_per_eV_per_atom_of_its_element": {"La 5d": 0.78, "La 4f": 0.062, "Zn 3d": 0.007, "Ge 4s": 0.008, "Ge 4p": 0.12}}, "structure": {"cell": {"a": 11.418, "b": 4.328, "c": 8.717, "beta": 103.81}, "sites": [["La", "2a", 0, 0, 0], ["La", "4i", 0.3289, 0, 0.3452], ["Zn", "4i", 0.0296, 0, 0.367], ["Zn", "4i", 0.2572, 0, 0.9277], ["Ge", "4i", 0.3871, 0, 0.724]], "relaxed_in": "r²SCAN", "starting_structure": "a calculated one from the Alexandria database"}, "ground_state": {"method": "r²SCAN", "program": "our DFT code", "energy_above_hull_meV_per_atom": 15, "magnetic_order": "none"}, "notes_on_the_results": {"notes": ["Within 1.5 eV of the Fermi level the density of states, per eV and atom and averaged over about 0.1 eV, is highest (0.89) at −1.30 eV. It stays above half of that from −2.18 to −0.03 eV, which reaches beyond those 1.5 eV. Within 1.5 eV of the Fermi level it is lowest (0.17) at +1.25 eV."]}, "run_times": {"this_property": ["Our DFT code, r²SCAN single point with density of states (9 atoms, 405 k-points, 2,048-point k-mesh for the density of states): 50 s on 16 vCPUs (AMD EPYC)."]}}